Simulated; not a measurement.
{"formula": "NaFeAs", "space_group": "P4/nmm", "property": "magnetic ground state among collinear orders", "method": {"name": "r²SCAN", "program": "dft", "known_error": "On insulators without a U in our tests, it told rightly whether a magnet has a net moment or is an antiferromagnet in 124 of 135, missed measured ordered moments by 0.4 μB on average, and gave an order to 9 of 22 that really have none. Its competing phases and elements may have used one too. Put on one zero, their energies agreed within 0.13 meV per atom in nine of ten, but about one magnetic run in fifty ended in another state."}, "notes": ["The moments are spins alone, and a site's is that within a sphere whose radius is about 0.4 of its atom's shortest bond.", "In square sheets of Fe in tetrahedra, r²SCAN gives moments that are too large, and often a gap. Real crystals with such sheets are mostly metals, with smaller moments or, as in FeSe and LiFeAs, no magnetic order."], "caution": "Some of these results are doubtful; see the notes after them.", "values": {"magnetic_order": "antiferromagnetic", "kind_of_order_is_decided_in_this_method": true, "net_moment_μB_per_formula_unit": 0.0, "site_moments_μB": {"Fe": [2.96, -2.96]}, "list_of_orders": [{"order": "the ground state's order (spins opposed in half of the Fe–Fe pairs at 2.86 Å, all at 4.04 Å and all at 6.92 Å)", "energy_meV_per_magnetic_atom": -315}, {"order": "spins opposed in half of the Fe–Fe pairs at 2.86 Å, all at 4.04 Å and none at 6.92 Å", "energy_meV_per_magnetic_atom": -314}, {"order": "spins opposed in half of the Fe–Fe pairs at 2.86 Å, half at 4.04 Å and none at 6.92 Å", "energy_meV_per_magnetic_atom": -159}, {"order": "spins opposed in all of the Fe–Fe pairs at 2.86 Å, none at 4.04 Å and none at 6.92 Å", "energy_meV_per_magnetic_atom": -86}, {"order": "parallel spins", "energy_meV_per_magnetic_atom": 0}]}, "structure": {"origin_choice": 2, "cell": {"a": 4.044, "c": 6.919}, "sites": [["Na", "2c", 0.25, 0.25, 0.3514], ["Fe", "2a", 0.75, 0.25, 0], ["As", "2c", 0.25, 0.25, 0.7939]], "relaxed_in": "r²SCAN", "starting_structure": "a calculated one from the Materials Project"}, "measured": ["The measured magnetic order is antiferromagnetic, in collinear stripes, doubling the cell along c, at 5 K, by neutron diffraction, on a single crystal (Li et al., arXiv:0905.0525, 2009).", "The measured ordered moment of its Fe atoms is about 0.1 μB, in the orthorhombic phase that forms on cooling (quoted by Song et al., arXiv:2101.08948, 2021).", "A real order can be non-collinear, or repeat over a longer distance than any of the few arrangements that are calculated.", "An ordered moment that is measured by neutrons includes the orbital part, and in an antiferromagnet is lowered by zero-point fluctuations of the spins, while a calculated one is the spin within a sphere."], "ground_state": {"method": "r²SCAN", "program": "dft", "energy_above_hull_meV_per_atom": 0}, "notes_on_the_results": {"notes": ["By their coarse meshes of k-points, the list's energies can be several meV off.", "Learned potentials relaxed some other structures of this formula and put them higher, and DFT didn't calculate them, so one may still be lower.", "Spins are opposed in half of the Fe–Fe pairs at 2.86 Å and in all at 4.04 Å. The spins form alternating (111) layers, 2.6 Å apart.", "This is the lowest state found from 20 collinear starts. The list's distances and energies, per Fe, are from rougher runs with fewer k-points, on one structure close to the final one. With the two compared states relaxed and with the full k-points, this state lies 272 meV per Fe below parallel spins. The list leaves out further states, from −31 up. In the list, the states at −159, −86 and 0 are metals.", "In its magnetic order, a distortion strains the crystal by up to 1.6%, which is averaged out in the structure that is given."]}}